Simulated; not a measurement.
{"formula": "Sr3Ce3NpN8", "space_group": "R-3m", "property": "altermagnetism and spin splitting", "method": {"name": "r²SCAN", "program": "dft", "known_error": "Its classing of a given order agreed with a second analysis for all 137 antiferromagnets in our tests, so it is as sure as the calculated order and structure."}, "notes": ["These values belong to the calculated collinear order, which may well not be the real one, and another order would have others.", "The values leave out spin–orbit coupling.", "The remaining notes are on the crystal's structure and ground state.", "A partly filled 5f shell has several states in r²SCAN, and a calculation can end in one that is up to 0.1 eV per atom above the lowest, with another gap and another ranking of the magnetic orders.", "The moments on neptunium are the spins alone, without the orbital moment, which opposes the spin and is usually as large or larger. The real moments on neptunium, and their order, may be quite different, or they may vanish.", "r²SCAN puts the filled 5f levels of neptunium too high and the empty ones too low, so the real gap may be much wider than r²SCAN's.", "With spin–orbit coupling a gap in r²SCAN is usually too narrow, so it needn't be nearer the real one than the gap without.", "r²SCAN can choose the wrong magnetic order, or give one to a crystal that really has none."], "structure": {"cell": {"a": 7.157, "c": 17.935}, "sites": [["Sr", "9d", 0.5, 0, 0.5], ["Ce", "9e", 0.5, 0, 0], ["Np", "3a", 0, 0, 0], ["N", "6c", 0, 0, 0.2642], ["N", "18h", 0.151, 0.849, 0.0615]], "relaxed_in": "r²SCAN", "starting_structure": "a calculated one from the Alexandria database"}, "values": {"is_altermagnet": false, "largest_spin_moment_within_a_sphere_μB": 1.1}, "ground_state": {"method": "r²SCAN", "program": "dft", "energy_above_hull_meV_per_atom": 7, "magnetic_order": "antiferromagnetic"}, "notes_on_the_results": {"notes": ["In the calculated order, spins are opposed in 2/3 of the Np–Np pairs at 7.16 Å and in 2/3 at 7.27 Å. The real crystal's pattern can be another.", "It isn't an altermagnet, since a translation takes one spin's atoms to the other's, which makes the two spins' bands the same at every k-point. None of the orders that were searched is one.", "The remaining notes are on the crystal's structure and ground state.", "The spins lie 7.2 Å or more apart and hardly couple, so they would be paramagnetic at all but the lowest temperatures."]}}